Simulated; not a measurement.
{"formula": "SiO2", "space_group": "C2/c", "property": "point defect", "of": {"defect": "F on O's site", "site": ["O", "8f", 0.209, 0.4617, 0.977]}, "method": {"name": "r²SCAN supercell at one k-point, searched from several starting structures in PBEsol, corrected for its size, and set against HSE06's band edges", "program": "VASP 6.6.1, with our DFT code for the band edges and the permittivity, and pydefect 0.10.1 for the correction"}, "notes": ["The remaining notes are on the crystal's structure and ground state.", "The measured crystal that matches it was made under high pressure, and may be only metastable at normal pressure.", "A real form can lie above another if it is made at high pressure or temperature. DFT can also misrank two forms, as r²SCAN puts rutile above anatase, and hcp Co above bcc.", "The gap in r²SCAN is typically 20 to 30% too narrow, by our tests."], "caution": "Some of these results are doubtful; see the notes after them.", "values": {"host_band_gap_eV": 7.71, "stable_charges": [1, 0, -1], "transition_levels": [{"charges": "+1/0", "above_valence_band_eV": 5.29, "below_conduction_band_eV": 2.42}, {"charges": "0/-1", "above_valence_band_eV": 5.45, "below_conduction_band_eV": 2.25}], "formation_energy_with_fermi_level_at_valence_band_top_eV": {"+1": -2.76, "0": 2.53, "-1": 7.99}, "formation_energy_with_fermi_level_in_mid_gap_eV": 1.09, "growth_for_these_energies": {"favours_the_defect": "most", "chemical_potentials_from_elements_at_0_K_eV": {"F": -4.28, "O": -4.51}, "in_equilibrium_with": ["elemental Si", "solid Si₂O₃F₂ from our own calculations"]}, "unpaired_electrons": {"+1": 0, "0": 1, "-1": 0}, "capture_of_a_carrier": {"charge_before": 0, "captures": "hole", "zero_phonon_line_eV": 5.29, "relaxation_energy_eV": 2.58, "mean_phonon_energy_meV": 64, "huang_rhys_factor": 40.4, "classical_barrier_to_nonradiative_capture_eV": 0.71, "emission_peak_if_radiative_eV": 2.71, "emission_width_at_300_K_eV": 1.04}}, "structure": {"cell": {"a": 7.148, "b": 12.396, "c": 7.134, "beta": 119.56}, "sites": [["Si", "8f", 0.1822, 0.1415, 0.0725], ["Si", "8f", 0.216, 0.4081, 0.4588], ["O", "4c", 0.25, 0.25, 0], ["O", "4e", 0, 0.3659, 0.25], ["O", "8f", 0.0759, 0.1261, 0.5606], ["O", "8f", 0.209, 0.4617, 0.977], ["O", "8f", 0.2343, 0.3536, 0.6721]], "relaxed_in": "r²SCAN", "starting_structure": "a measured one from the Crystallography Open Database"}, "ground_state": {"method": "r²SCAN", "program": "our DFT code", "energy_above_hull_meV_per_atom": 14, "magnetic_order": "none"}, "notes_on_the_results": {"notes": ["Charges from +1 to −1 were calculated, in a supercell of 96 atoms whose images lie 11.3 Å apart. There, at one mean-value k-point, away from Γ, VASP relaxed 13 defect structures with PBEsol, and then, with r²SCAN, the best at each charge that the defect held. A relaxation stops, often at its first step in the second functional, once it is predicted to gain under 4 meV more in the first or 8 meV in the second, and that gain is counted. One that runs out of steps may have up to 50 meV left. The size correction (after Kumagai and Oba) uses a static permittivity of 5.0 to 5.2 by axis. Of three sites it is on the one that is lowest at a charge of +1, by 0.04 and 0.28 eV in PBEsol. Its other charges were started only there, and on another site its levels may differ. Of the five sites that O has, only three were calculated.", "Aligned by the mean electrostatic potential, HSE06's valence-band top lies 0.88 eV below r²SCAN's, and its conduction-band bottom 0.29 eV above r²SCAN's, whose gap is 6.53 eV with the supercell's settings. Unless it is said below, a deep level stays put while those edges move, so its depth changes by that edge's shift.", "At a charge of +1, it has 2 Si at 1.77 Å, where O had 2 Si at 1.62 Å. At a charge of 0, with one unpaired electron and 49% of the atoms' spin on one Si, it has 1 Si at 1.59 Å, where O had 2 Si at 1.62 Å (of which 1 Si is now 2.78 Å away), and one Si atom has moved 0.9 Å away from the defect's site. At a charge of −1, it has 1 Si at 1.71 Å, where O had 2 Si at 1.62 Å (of which 1 Si is now 2.55 Å away), and lies 1.2 Å off the site.", "At a charge of 0 the defect can capture a hole from the valence-band top, which frees 5.29 eV. The atoms then move, by 5.0 amu^½ Å in mass-weighted distance, and give 2.58 eV to phonons, so the emission peaks at 2.71 eV. Of that relaxation, 0.26 eV is the correction for the cell's size, mostly for the ions' polarisation beyond it. The motion and its forces are only those within the cell. By the forces that set off that motion, the phonons' mean energy is 64 meV, and so the Huang–Rhys factor is 40. That makes the band 0.96 eV wide at half its height in the cold, and 1.04 eV at 300 K. The two states' parabolas cross 0.71 eV up, which is the classical barrier to capture without light. Any error in HSE06's gap passes into these energies. Stiff modes rule the phonons' mean energy, so the Huang–Rhys factor is a lower bound. The hole is taken from its band's edge, though by this method it first traps itself in this crystal, by 0.60 eV, which would lower the zero-phonon line by as much. In our tests in GaN, this method's emission peaks were 0.15 to 0.9 eV too low.", "F₂ and O₂ are taken as no richer than at 1000 K and 1 bar, and all else is at 0 K. With the Fermi level less than 2.76 eV above the valence-band top its energy is below zero, so it would form until it had pushed the Fermi level back.", "The charge 0 is stable by only 0.08 eV, which is within this method's error, so it may not be stable at all. Only the nearest neighbours are listed, so longer bonds may be left out. HSE06 often makes so wide a gap too narrow, by a few tenths of an eV or, in the widest, by over 2 eV, so levels may lie further from one edge or both than is given, and one just inside the true gap may be missed. The edges' error also passes into the formation energies of charged states, and of those with a shallow or localised carrier.", "The remaining notes are on the crystal's structure and ground state.", "The crystal lies 14 meV per atom above another structure of this formula, a measured one (COD 9005017) in space group P3_221."], "on_the_method": {"known_error": "Twenty donors' levels were 0.15 eV from measured ones on average, but the seven deeper than 0.1 eV were 0.4 off and the worst 1.4; formation energies were 0.5 eV off for Schottky and Frenkel pairs, nearly all in halides, and a like calculation of neutral oxygen vacancies was 0.8 eV off."}}, "run_times": {"this_property": ["Our DFT code, r²SCAN single point (24 atoms, 40 k-points): 9 s on 4 vCPUs (Intel Xeon Platinum 8488C).", "Our DFT code, HSE06 single point with band energies (24 atoms, 3×3×3 k-mesh, bands at 1 k-point): 50 s on 16 vCPUs (Intel Xeon).", "Our DFT code, r²SCAN single point with band energies (24 atoms, 4×4×4 k-mesh, bands at 4 k-points): 15 s on 4 vCPUs (Intel Xeon 6975P-C).", "Our DFT code, r²SCAN DFPT Γ-point phonons, permittivity and Born charges with their ground state (24 atoms, 40 k-points, further k-points of its own for the field's response): 2.4 min on 4 vCPUs (Intel Xeon 6975P-C).", "pydefect, finite-size charge corrections, 14 runs: 2 to 3 s each on 4 vCPUs (Intel Xeon), summing to 31 s.", "Its runs, timed or not, include those on the perfect crystal, and any on an element, but not those behind its hull of competing phases."]}}